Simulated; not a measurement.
{"formula": "K2SnBi", "space_group": "Pbcm", "property": "Bader charges", "method": {"name": "r²SCAN+rVV10, with Bader's analysis of the density", "program": "our DFT code", "known_error": "In our tests on over 100 crystals, our DFT code's and VASP's mean charges of an element differed by 0.01 e in the median, and by about 0.3 e at most, in perchlorates, where our DFT code's match a calculation with all the electrons."}, "notes": ["A Bader charge is not an oxidation state: in a salt it's usually smaller, and in an alloy it also counts how the atoms share the space.", "Our own script averages the atoms' charges, and gives any maximum of the density on a bond between two like atoms of a non-metal or metalloid to those atoms.", "Electrons between the atoms, as in an electride, count as an atom's unless the density has a maximum there.", "The values leave out spin–orbit coupling."], "structure": {"cell": {"a": 6.767, "b": 13.329, "c": 6.454}, "sites": [["K", "4d", 0.1122, 0.1666, 0.25], ["K", "4d", 0.3404, 0.4907, 0.25], ["Sn", "4c", 0.5906, 0.25, 0], ["Bi", "4d", 0.159, 0.8951, 0.25]], "relaxed_in": "r²SCAN+rVV10", "starting_structure": "a calculated one from the Materials Project"}, "values": {"mean_charges_e": {"K": 0.74, "Sn": -0.37, "Bi": -1.1}, "mean_basin_volumes_Å3": {"K": 24.0, "Sn": 42.8, "Bi": 54.9}}, "ground_state": {"method": "r²SCAN+rVV10", "program": "our DFT code", "energy_above_hull_meV_per_atom": 0, "magnetic_order": "none"}, "run_times": {"this_property": ["Our DFT code, r²SCAN+rVV10 single point with Bader charges (16 atoms, 168 k-points): 24 s on 16 vCPUs (AMD EPYC)."]}}